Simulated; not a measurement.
{"formula": "Ag3TcCl7", "space_group": "Cm", "property": "relaxed structure and formation energy", "method": {"name": "r²SCAN+rVV10", "program": "dft"}, "notes": ["DFT took every step of the relaxation. No distortion of lower symmetry was looked for, except any that an order of spins or orbitals brings, so the crystal may be unstable against one.", "The hull is built from a list of measured and predicted phases of these elements, in the same method. Most of those were relaxed by a learned potential and then loosely by DFT, which in a few left the potential's cell as it was.", "In our tests the cohesive energies of 22 transition metals missed by 0.4 eV per atom on average, and a compound carries its elements' errors in proportion.", "The density takes Tc's mass number as 98.", "A label such as Ag1 counts that element's sites, in the structure's order.", "The formation energy is relative to fcc Ag, hcp Tc and Cl₂ molecules.", "Our list of phases has no other structure of this formula, so none was compared.", "Technetium has no stable isotope, so this crystal is radioactive.", "Its gap is called direct or indirect in the zone of the magnetic cell, which is twice as large as the crystal's primitive cell and folds its bands.", "Without a U, the gap in r²SCAN+rVV10 of a compound with moments on an open d shell can be several times too narrow.", "r²SCAN+rVV10 can choose the wrong magnetic order, or give one to a crystal that really has none."], "caution": "Some of these results are doubtful; see the notes after them.", "structure": {"cell": {"a": 8.409, "b": 9.894, "c": 6.294, "beta": 104.31}, "sites": [["Ag", "2a", 0, 0, 0], ["Ag", "4b", -0.0546, 0.253, 0.5296], ["Tc", "2a", 0.4824, 0, 0.0623], ["Cl", "2a", 0.2797, 0, 0.2755], ["Cl", "2a", 0.6768, 0, 0.8534], ["Cl", "2a", 0.9892, 0, 0.5876], ["Cl", "4b", 0.1307, 0.3279, 0.2897], ["Cl", "4b", 0.3315, 0.1739, 0.8493]], "relaxed_in": "r²SCAN+rVV10", "before_relaxation": {"source": "a calculated one from the Alexandria database", "space_group": "Cm", "cell": {"a": 8.834, "b": 10.115, "c": 6.662, "beta": 104.64}, "sites": [["Ag", "2a", 0, 0, 0], ["Ag", "4b", 0.0647, 0.2426, 0.6641], ["Tc", "2a", 0.484, 0, 0.1049], ["Cl", "2a", 0.2662, 0, 0.2521], ["Cl", "2a", 0.692, 0, 0.9298], ["Cl", "2a", 0.9694, 0, 0.6086], ["Cl", "4b", 0.1131, 0.3325, 0.3263], ["Cl", "4b", 0.3634, 0.1697, 0.8612]]}}, "values": {"formation_energy_eV_per_atom": -0.804, "energy_above_hull_meV_per_atom": 59, "cohesive_energy_eV_per_atom": 3.11, "band_gap_eV": 1.07, "gap_is_direct": true, "least_direct_gap_eV": 1.07, "density_g_per_cm3": 4.38, "volume_Å3_per_atom": 23.06, "magnetic_order": "antiferromagnetic", "kind_of_order_is_decided_in_this_method": true, "net_moment_μB_per_formula_unit": 0.0, "dimensions_of_bonding": 3, "is_polar": true, "nearest_neighbours_Å": {"Tc–Cl": 2.34, "Ag–Cl": 2.53}, "neighbours": {"Ag1": "3 Cl (1 at 2.55, 1 at 2.57 and 1 at 2.65 Å) [AgCl₃, flat, with angles of 83, 119 and 159°]", "Ag2": "5 Cl at 2.53 to 3.06 Å [2 more Cl at 3.46 Å]", "Tc": "6 Cl at 2.34 to 2.42 Å [TcCl₆ octahedron, angles 87 to 94°]", "Cl1": "1 Tc at 2.42 Å and 3 Ag (1 at 2.55 and 2 at 3.06 Å)", "Cl2 and Cl5": "1 Tc at 2.34 to 2.35 Å and 1 Ag at 2.54 to 2.65 Å (Tc–Cl–Ag 114 to 127°)", "Cl3": "3 Ag (2 at 2.54 and 1 at 2.57 Å)", "Cl4": "1 Tc at 2.37 Å and 2 Ag at 2.53 and 2.82 Å"}, "shortest_distances_of_other_pairs_Å": {"Ag–Ag": 3.82, "Ag–Tc": 3.9}, "lowest_mixture_of_other_formulas": [{"formula": "Ag2TcCl6", "space_group": "R-3", "share_of_atoms": 0.818, "formation_energy_eV_per_atom": -0.906, "structure_is_by_analogy": true}, {"formula": "AgCl", "space_group": "Fm-3m", "share_of_atoms": 0.182, "formation_energy_eV_per_atom": -0.673, "structure_is_from": "the Materials Project"}], "energy_above_that_mixture_meV_per_atom": 59}, "notes_on_the_results": {"notes": ["The crystal's relaxation moved far from the starting structure.", "Through its 3 Cl, Ag1 shares corners with 4 Ag (Ag–Cl–Ag 96 to 125°) and 2 Tc. Through its 5 Cl, Ag2 shares an edge with 1 Tc, and corners with 6 Ag (Ag–Cl–Ag 96 to 160°) and 2 Tc. Through its 6 Cl, Tc shares edges with 2 Ag, and corners with 6 Ag."], "on_the_method": {"known_error": "On compounds with a large volume per atom in our tests, it missed measured formation enthalpies by 0.06 eV per atom and volumes by 1.7% on average. Its competing phases and elements may have used any of our builds. Put on one zero, their energies agreed within 0.13 meV per atom in nine of ten, but about one magnetic run in fifty ended in another state."}}, "run_times": {"relaxation_and_ground_state": ["The learned potential PET-MAD, first guess at the structure, which DFT may not use (11 atoms): 10 s on 4 vCPUs (Intel Xeon).", "r²SCAN+rVV10 single point, 9 runs (11 atoms): from 13 s (40 k-points, light settings) to 38 s (40 k-points, spin-polarised) on 4 vCPUs (Intel Xeon), summing to 3.6 min.", "r²SCAN+rVV10 single point, 21 runs (spin-polarised): from 12 s (22 atoms, 50 k-points, light settings) to 79 s (22 atoms, 40 k-points, light settings) on 16 vCPUs, summing to 10 min.", "r²SCAN+rVV10 relaxation, 4 runs (11 atoms, spin-polarised): from 11 s (40 k-points, 2 steps) to 43 s (75 k-points, 8 steps) on 16 vCPUs (Intel Xeon), summing to 96 s.", "r²SCAN+rVV10 single point with band energies, 3 runs (22 atoms, 96 k-points, spin-polarised): from 61 s (bands at 18 k-points) to 80 s (bands at 33 k-points) on 16 vCPUs (Intel Xeon), summing to 3.6 min.", "Together these used 4.4 vCPU-hours."]}}